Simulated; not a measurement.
{"formula": "Ag2HgGeS4", "space_group": "Pc", "property": "self-trapping of a carrier as a small polaron", "of": {"carrier": "hole"}, "method": {"name": "r²SCAN supercell at one k-point, searched from several distortions in PBEsol, with the carrier's self-interaction avoided by taking its energy from an orbital of the distorted, neutral cell and its forces from a run with a twentieth of it", "program": "VASP 6.6.1, with our DFT code for the permittivities", "known_error": "In 34 cases in oxides and halides, of which only three were free holes, it agreed with measurement on whether a carrier traps itself."}, "notes": ["Only a few of the crystal's bonds and sites were distorted, so a trap elsewhere isn't ruled out.", "The values leave out spin–orbit coupling.", "The remaining notes are on the crystal's structure and ground state.", "r²SCAN puts Cu's and Ag's filled d levels too high, so such a compound's gap is typically 0.6 to 1.1 eV too narrow, and can close."], "values": {"trapping_energy_eV": 0.0}, "structure": {"cell": {"a": 6.661, "b": 6.928, "c": 10.405, "beta": 129.46}, "sites": [["Ag", "2a", 0, 0.1512, 0], ["Ag", "2a", 0.2283, 0.317, 0.7537], ["Hg", "2a", 0.7211, 0.3116, 0.2383], ["Ge", "2a", 0.491, 0.1822, 0.4975], ["S", "2a", 0.1596, 0.1835, 0.5001], ["S", "2a", 0.3676, 0.3322, 0.267], ["S", "2a", 0.6081, 0.1179, 0.9922], ["S", "2a", 0.8278, 0.3295, 0.7285]], "relaxed_in": "r²SCAN", "starting_structure": "a calculated one from the Materials Project"}, "ground_state": {"method": "r²SCAN", "program": "our DFT code", "energy_above_hull_meV_per_atom": 0, "magnetic_order": "none"}, "notes_on_the_results": {"notes": ["The supercell has 48 atoms, and its images lie 9.6 Å apart. In that cell, at one mean-value k-point, away from Γ, VASP relaxed six starting distortions with PBEsol, in which none bound the hole, and then the likeliest of them with r²SCAN. In r²SCAN, at that k-point, the undistorted cell's highest filled orbital is 52% on S and 41% on Ag, counting only what lies within spheres about the atoms.", "No self-trapped hole was found. From the likeliest starting structure it spread too far to count as localised in both functionals, even when the forces that it exerts on the atoms were artificially increased. So the trapping energy is given as 0. A large polaron, wider than the cell, isn't ruled out.", "A starting distortion around a single atom was calculated for S and Ag, and for no other element. A lower state may have been missed, since the starting structures covered two of the four sites of S."]}, "run_times": {"this_property": ["Our DFT code, r²SCAN DFPT Γ-point phonons, permittivity and Born charges with their ground state (16 atoms, 72 k-points, 294-point k-mesh for the density and further k-points of its own for the field's response): 9.4 min on 16 vCPUs (Intel Xeon).", "pydefect, finite-size charge corrections: 3 s on 4 vCPUs (AMD EPYC)."]}}